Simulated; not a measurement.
{"formula": "InTe", "space_group": "Fm-3m", "property": "the optical frequencies, with the atoms that move in each", "method": {"name": "lattice dynamics at Γ, starting from the crystal as relaxed in PBEsol", "program": "our DFT code", "run_in": "PBEsol", "as_run": ["Our DFT code calculated the vibrations at Γ by perturbation theory in PBEsol, for the relaxed crystal."], "in_general": "The harmonic frequencies at the zone centre of the primitive cell are calculated in the ground state's own method and magnetic order, for a metal or an insulator. They leave out the longitudinal shift, anharmonicity and the rest of the zone, so they can't show that a crystal is stable. Against 15 or more crystals' measurements, r²SCAN's and HSE06's highest frequency was typically 2 or 3% off, more if soft. Our DFT code gives the force constants, or VASP the forces on displaced atoms, from which our own scripts take them. The scripts impose the crystal's symmetry and the acoustic sum rule, and find the modes."}, "notes": ["Our DFT code calculated the vibrations at Γ by perturbation theory in PBEsol, for the relaxed crystal."], "values": {"lowest_optical_vibration_at_Γ_in_cm⁻¹": 90, "highest_vibration_at_Γ_without_the_longitudinal_shift_in_cm⁻¹": 90}, "structure": {"cell": {"a": 6.16}, "sites": [["In", "4a", 0, 0, 0], ["Te", "4b", 0.5, 0.5, 0.5]], "relaxed_in": "PBEsol", "starting_structure": "a measured one from the Crystallography Open Database"}, "notes_on_the_results": {"notes": ["Optical vibrations at Γ in cm⁻¹: 90 (×3). Its kinetic energy is 53% In and 47% Te.", "Each element's frequency in cm⁻¹, if one of its atoms moved in every primitive cell, all in step, with the other atoms held, as a root mean square over sites and directions: In 65 and Te 62. The root mean square of all the frequencies at Γ, with the three acoustic ones as zero, is 63 cm⁻¹."]}, "run_times": {"this_calculation": ["Our DFT code, PBEsol DFPT Γ-point phonons with their ground state (2 atoms, 15×15×15 k-mesh): 21 s on 4 vCPUs (AMD EPYC)."]}}